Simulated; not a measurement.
{"formula": "K6H2I3Cl", "space_group": "C2/m", "property": "relaxed structure and formation energy", "method": {"name": "r²SCAN+rVV10", "program": "dft"}, "notes": ["A learned potential took the relaxation's first steps, and DFT finished it. No distortion of lower symmetry was looked for, except any that an order of spins or orbitals brings, so the crystal may be unstable against one.", "The values with spin–orbit coupling rest on a further run, with no atom moved. All the others leave it out.", "The hull is built from a list of measured and predicted phases of these elements, in the same method. Most of those were relaxed by a learned potential and then loosely by DFT, which in a few left the potential's cell as it was.", "A label such as K1 counts that element's sites, in the structure's order.", "The formation energy is relative to bcc K, H₂ molecules, solid I₂ and Cl₂ molecules.", "Our list of phases has no other structure of this formula, so none was compared.", "The gap in r²SCAN+rVV10 is typically 20 to 30% too narrow, by our tests."], "structure": {"cell": {"a": 7.913, "b": 13.682, "c": 8.006, "beta": 109.29}, "sites": [["K", "4i", 0.2236, 0, 0.2051], ["K", "8j", 0.2414, 0.3276, 0.2096], ["H", "4g", 0, 0.1669, 0], ["I", "2c", 0, 0, 0.5], ["I", "4h", 0, 0.3375, 0.5], ["Cl", "2b", 0, 0.5, 0]], "relaxed_in": "r²SCAN+rVV10", "before_relaxation": {"source": "a calculated one from the Alexandria database", "space_group": "C2/m", "cell": {"a": 8.046, "b": 13.929, "c": 8.192, "beta": 109.14}, "sites": [["K", "4i", 0.2253, 0, 0.2087], ["K", "8j", 0.2425, 0.3277, 0.2117], ["H", "4g", 0, 0.1668, 0], ["I", "2c", 0, 0, 0.5], ["I", "4h", 0, 0.3366, 0.5], ["Cl", "2b", 0, 0.5, 0]]}}, "values": {"formation_energy_eV_per_atom": -1.283, "energy_above_hull_meV_per_atom": 48, "cohesive_energy_eV_per_atom": 2.61, "band_gap_eV": 4.22, "gap_is_direct": false, "least_direct_gap_eV": 4.36, "density_g_per_cm3": 2.65, "volume_Å3_per_atom": 34.09, "magnetic_order": "none", "formation_energy_with_spin_orbit_eV_per_atom": -1.276, "band_gap_with_spin_orbit_eV": 4.21, "least_direct_gap_with_spin_orbit_eV": 4.35, "dimensions_of_bonding": 3, "is_polar": false, "nearest_neighbours_Å": {"K–H": 3.02, "K–Cl": 3.14, "K–I": 3.39}, "neighbours": {"K1": "2 H at 3.02 Å, 1 Cl at 3.14 Å and 3 I (1 at 3.39 and 2 at 3.45 Å) [KH₂ClI₃ octahedron, uneven bonds, angles 80 to 98°]", "K2": "2 H at 3.03 and 3.05 Å, 1 Cl at 3.15 Å and 3 I (1 at 3.40, 1 at 3.46 and 1 at 3.47 Å) [KH₂ClI₃ octahedron, uneven bonds, angles 82 to 97°]", "H": "6 K (2 at 3.02, 2 at 3.03 and 2 at 3.05 Å)", "I1": "6 K (2 at 3.39 and 4 at 3.47 Å)", "I2": "6 K (2 at 3.40, 2 at 3.45 and 2 at 3.46 Å)", "Cl": "6 K (2 at 3.14 and 4 at 3.15 Å)"}, "shortest_distances_of_other_pairs_Å": {"K–K": 3.95}, "lowest_mixture_of_other_formulas": [{"formula": "KI", "space_group": "Fm-3m", "share_of_atoms": 0.5, "formation_energy_eV_per_atom": -1.693, "structure_is_from": "the Materials Project"}, {"formula": "KH", "space_group": "Fm-3m", "share_of_atoms": 0.333, "formation_energy_eV_per_atom": -0.309, "structure_is_from": "the Materials Project"}, {"formula": "KCl", "space_group": "Fm-3m", "share_of_atoms": 0.167, "formation_energy_eV_per_atom": -2.288, "structure_is_from": "the Materials Project"}], "energy_above_that_mixture_meV_per_atom": 48}, "notes_on_the_results": {"notes": ["No moments survive from a start with parallel spins.", "The band gap is indirect, from the zone-boundary point k = (0, 0, 0.5) to a point near k = (0.64, 0, −0.05). The least direct gap lies at a point near k = (0.59, 0.02, −0.03). Here k is in the reciprocal axes of the conventional cell."], "on_the_method": {"known_error": "On compounds with a large volume per atom in our tests, it missed measured formation enthalpies by 0.06 eV per atom and volumes by 1.7% on average. Its competing phases and elements may have used any of our builds. Put on one zero, their energies agreed within 0.13 meV per atom in nine of ten, but about one magnetic run in fifty ended in another state."}}, "run_times": {"relaxation_and_ground_state": ["The learned potential PET-MAD, first guess at the structure, which DFT may not use (12 atoms): 11 s on 4 vCPUs (Intel Xeon).", "r²SCAN+rVV10 single point, 2 runs (12 atoms, 3×3×3 k-mesh): 15 s and 24 s (spin-polarised) on 4 vCPUs (Intel Xeon).", "r²SCAN+rVV10 relaxation, 2 runs (12 atoms): 14 s (3×3×3 k-mesh, 5 steps) and 15 s (96 k-points, 2 steps) on 16 vCPUs (Intel Xeon).", "r²SCAN+rVV10 single point with band energies, 2 runs (12 atoms, 3×3×3 k-mesh): 6 s (bands at 81 k-points) and 8 s (bands at 35 k-points) on 16 vCPUs.", "r²SCAN+rVV10 single point with band energies (12 atoms, 3×3×3 k-mesh, bands at 15 k-points): 18 s on 4 vCPUs (Intel Xeon).", "r²SCAN+rVV10+SOC single point with band energies (12 atoms, 3×3×3 k-mesh, bands at 13 k-points): 14 s on 16 vCPUs (Intel Xeon).", "Together these used 20 vCPU-minutes."]}}